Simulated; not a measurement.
{"material": "amorphous Y₀.₉Al₀.₁O₁.₅ on Ge", "family": "amorphous insulators on silicon, germanium and other cubic channels", "design": {"channel": "Ge", "host": "Y", "guest": "Al", "share": 0.1, "nitrogen": 0}, "what": "one periodic stack of amorphous Y₀.₉Al₀.₁O₁.₅ and Ge(001), with two interfaces", "formula": "Al5Y45Ge88O91", "method": "A stack is periodic, with two abrupt interfaces on Ge(001), and has no native oxide, interlayer, hydrogen or fixed charge. The insulator has just enough extra anions to take the electrons of the faces' cut bonds. The insulator was melted and quenched between the faces by the learned potential PET-MAD, with every mass set to 25 u, under restraints that keep the channel whole, its back bonds free of anions, the anions apart and the film unpolarised. Then r²SCAN relaxed it for up to about eight steps at one k-point, with the channel's inner planes held, and lined up the two sides by the potentials at their atoms. The insulator's edges are medians over 6 cells of the glass alone, which PET-MAD quenched and r²SCAN relaxed. They are from PBE0 with 1/ε∞ of exact exchange, in one snapshot of PET-MAD's zero-point and 300 K vibrations. The channel's edges are HSE06's at r²SCAN's lattice, with the valence edge raised as spin–orbit coupling raises r²SCAN's. The code is our DFT code, but for the channel's lattice and spin–orbit shift and the glass's ε∞, which are VASP's.", "check_against_measurements": {"summary": "This method failed its check, against internal photoemission from one group on 12 channels and photoemission from seven groups on silicon. Between channels, a change in the insulator's conduction edge over the channel's valence edge was 0.68 eV off (root mean square), where 0.5 was allowed and predicting no change gives 0.70. A change of insulator was 0.69 eV off for electrons, against 0.64, and 0.87 for holes, against 0.92. Without silica, both were about twice as far off as predicting no change. Against internal photoemission, the conduction edges of insulators other than silica lay 0.5 eV too low on silicon, on average, and 0.5 eV too high on germanium. Barriers for holes were 0.7 eV too high on average, and Al₂O₃'s and HfO₂'s on silicon 0.9 to 2.3 eV too high. Nine of the alloy channels weren't compared, SiGe among them. The channel's gap, which the barrier for electrons subtracts, is unchecked, as are the density, the permittivity and the bonds.", "properties": {}}, "caveats": ["The potential feels no long-range field, and it sets where the ions near the interface end up, and so the interface's dipole. Melting eight pairs again in r²SCAN moved their mean barriers by up to 0.7 eV, and the standard errors leave that out.", "A stack has a gap if r²SCAN gives it over 0.3 eV at its one k-point. The others are averaged in, and the mean is unsound if they are the majority.", "By our own rule, a cell is partly crystallised if its cations' strongest Bragg peak is over half a perfect crystal's. Glassy ones have 0.15 to 0.4 of it, and some lie between.", "The hybrid's gaps of these glasses can miss those of real films by about 2 eV either way. Silica's is 9.9 eV against a measured 8.9 (Afanas'ev and Stesmans, 2000)."], "this_stack": {"electron_barrier_ev": 2.823, "hole_barrier_ev": 2.403, "r2scan_gap_at_one_k_point_ev": 0.749}, "mean_of_all_stacks": {"electron_barrier_ev": 2.796, "hole_barrier_ev": 2.43, "percent_with_a_gap": 90.0}, "partly_crystallised": false, "strongest_bragg_peak_of_the_cations": 0.288, "mean_atom_of_the_channel_faces": {"bonds_to_insulator_anions": 2.0, "bonds_to_insulator_cations": 0.0, "bonds_along_the_face": 0.0, "share_with_under_four_bonds": 0.0}, "largest_force_left_ev_angstrom": 0.315, "quench_ps": 14.1, "structure_from_learned_potential": {"lattice_angstrom": [[11.361, 0.0, 0.0], [0.0, 11.361, 0.0], [0.0, 0.0, 32.653]], "sites_fractional": [["Ge", 0.0323, 0.0208, 0.4366], ["Ge", 0.2242, 0.2507, 0.4463], ["Ge", 0.0104, 0.5351, 0.4333], ["Ge", 0.2278, 0.7496, 0.4435], ["Ge", 0.5317, 0.0121, 0.4368], ["Ge", 0.7358, 0.2338, 0.4359], ["Ge", 0.532, 0.5177, 0.4305], ["Ge", 0.7314, 0.7297, 0.4329], ["Ge", 0.1264, 0.3819, 0.3953], ["Ge", 0.3768, 0.1341, 0.4009], ["Ge", 0.1398, 0.8841, 0.392], ["Ge", 0.3742, 0.6351, 0.3976], ["Ge", 0.6323, 0.3726, 0.3887], ["Ge", 0.8818, 0.1252, 0.3939], ["Ge", 0.6238, 0.8735, 0.3897], ["Ge", 0.8752, 0.634, 0.3875], ["Ge", 0.002, 0.2547, 0.3501], ["Ge", 0.2621, 0.0099, 0.3501], ["Ge", 0.0063, 0.7605, 0.3482], ["Ge", 0.2545, 0.5044, 0.3512], ["Ge", 0.4964, 0.2495, 0.35], ["Ge", 0.7551, 0.0005, 0.3491], ["Ge", 0.4952, 0.7503, 0.3488], ["Ge", 0.7551, 0.5007, 0.3466], ["Ge", 0.125, 0.125, 0.3044], ["Ge", 0.375, 0.375, 0.3044], ["Ge", 0.125, 0.625, 0.3044], ["Ge", 0.375, 0.875, 0.3044], ["Ge", 0.625, 0.125, 0.3044], ["Ge", 0.875, 0.375, 0.3044], ["Ge", 0.625, 0.625, 0.3044], ["Ge", 0.875, 0.875, 0.3044], ["Ge", 0.0, 0.0, 0.2609], ["Ge", 0.25, 0.25, 0.2609], ["Ge", 0.0, 0.5, 0.2609], ["Ge", 0.25, 0.75, 0.2609], ["Ge", 0.5, 0.0, 0.2609], ["Ge", 0.75, 0.25, 0.2609], ["Ge", 0.5, 0.5, 0.2609], ["Ge", 0.75, 0.75, 0.2609], ["Ge", 0.125, 0.375, 0.2175], ["Ge", 0.375, 0.125, 0.2175], ["Ge", 0.125, 0.875, 0.2175], ["Ge", 0.375, 0.625, 0.2175], ["Ge", 0.625, 0.375, 0.2175], ["Ge", 0.875, 0.125, 0.2175], ["Ge", 0.625, 0.875, 0.2175], ["Ge", 0.875, 0.625, 0.2175], ["Ge", 0.0, 0.25, 0.174], ["Ge", 0.25, 0.0, 0.174], ["Ge", 0.0, 0.75, 0.174], ["Ge", 0.25, 0.5, 0.174], ["Ge", 0.5, 0.25, 0.174], ["Ge", 0.75, 0.0, 0.174], ["Ge", 0.5, 0.75, 0.174], ["Ge", 0.75, 0.5, 0.174], ["Ge", 0.125, 0.125, 0.1305], ["Ge", 0.375, 0.375, 0.1305], ["Ge", 0.125, 0.625, 0.1305], ["Ge", 0.375, 0.875, 0.1305], ["Ge", 0.625, 0.125, 0.1305], ["Ge", 0.875, 0.375, 0.1305], ["Ge", 0.625, 0.625, 0.1305], ["Ge", 0.875, 0.875, 0.1305], ["Ge", 0.9938, 0.0096, 0.0842], ["Ge", 0.2489, 0.2486, 0.0852], ["Ge", 0.0083, 0.4932, 0.0894], ["Ge", 0.2554, 0.7532, 0.0834], ["Ge", 0.5018, 0.9974, 0.0867], ["Ge", 0.7505, 0.2505, 0.0876], ["Ge", 0.4964, 0.5043, 0.0853], ["Ge", 0.751, 0.753, 0.0889], ["Ge", 0.1256, 0.3776, 0.0407], ["Ge", 0.3771, 0.1225, 0.0439], ["Ge", 0.129, 0.8917, 0.0428], ["Ge", 0.3946, 0.6357, 0.0353], ["Ge", 0.6292, 0.3782, 0.0461], ["Ge", 0.8696, 0.1418, 0.0379], ["Ge", 0.6355, 0.878, 0.043], ["Ge", 0.8823, 0.6232, 0.0526], ["Ge", 0.9683, 0.2979, 0.994], ["Ge", 0.2749, 0.9857, 0.9965], ["Ge", 0.0103, 0.7408, 0.0109], ["Ge", 0.2354, 0.5235, 0.9986], ["Ge", 0.5099, 0.2495, 0.0037], ["Ge", 0.7166, 0.0366, 0.9971], ["Ge", 0.5777, 0.7219, 0.9944], ["Ge", 0.7668, 0.5005, 0.0084], ["O", 0.5035, 0.9261, 0.4792], ["Y", 0.777, 0.9099, 0.6963], ["Y", 0.9455, 0.5218, 0.5952], ["Y", 0.5798, 0.0997, 0.7518], ["O", 0.2198, 0.8394, 0.6899], ["O", 0.4117, 0.9501, 0.8926], ["O", 0.3532, 0.8598, 0.9817], ["O", 0.3607, 0.2539, 0.5993], ["Y", 0.125, 0.85, 0.8484], ["Y", 0.2894, 0.2332, 0.7231], ["O", 0.9328, 0.5209, 0.4798], ["O", 0.0938, 0.6719, 0.5607], ["O", 0.0005, 0.5255, 0.878], ["O", 0.9602, 0.1916, 0.6363], ["O", 0.2378, 0.4994, 0.945], ["Y", 0.9944, 0.6916, 0.764], ["O", 0.3016, 0.8652, 0.8172], ["O", 0.7781, 0.2955, 0.483], ["O", 0.7681, 0.6389, 0.8908], ["O", 0.7811, 0.9353, 0.8701], ["O", 0.8922, 0.8696, 0.5505], ["O", 0.5927, 0.1266, 0.98], ["O", 0.6171, 0.3906, 0.5493], ["O", 0.0045, 0.4681, 0.7743], ["Y", 0.9498, 0.0263, 0.5981], ["O", 0.2451, 0.8059, 0.4924], ["Y", 0.3884, 0.432, 0.9049], ["O", 0.713, 0.8959, 0.7631], ["O", 0.0178, 0.2616, 0.9449], ["Al", 0.7397, 0.0617, 0.8979], ["O", 0.6352, 0.6147, 0.6182], ["O", 0.1196, 0.4503, 0.6089], ["Y", 0.2587, 0.5793, 0.5962], ["O", 0.4758, 0.9339, 0.7593], ["Y", 0.4775, 0.153, 0.6437], ["O", 0.4847, 0.1468, 0.8095], ["Y", 0.7987, 0.8051, 0.9212], ["O", 0.8078, 0.1932, 0.8854], ["O", 0.8571, 0.3159, 0.7311], ["O", 0.6862, 0.6091, 0.981], ["O", 0.4047, 0.4185, 0.7422], ["O", 0.6485, 0.2386, 0.6198], ["O", 0.8488, 0.643, 0.8093], ["O", 0.4812, 0.4311, 0.4696], ["O", 0.3111, 0.9992, 0.572], ["O", 0.2645, 0.1374, 0.6633], ["Y", 0.153, 0.1744, 0.904], ["Y", 0.1956, 0.8418, 0.5561], ["O", 0.8854, 0.3741, 0.5531], ["O", 0.9541, 0.1021, 0.7726], ["O", 0.9517, 0.7632, 0.962], ["Y", 0.9074, 0.3514, 0.8912], ["O", 0.3128, 0.4813, 0.8416], ["O", 0.4545, 0.3067, 0.9578], ["O", 0.1091, 0.6177, 0.7044], ["O", 0.9394, 0.8292, 0.7134], ["Al", 0.8353, 0.1752, 0.7518], ["Y", 0.5745, 0.7529, 0.7556], ["Y", 0.0245, 0.2615, 0.5227], ["O", 0.7783, 0.416, 0.8434], ["O", 0.6123, 0.3353, 0.7743], ["O", 0.8891, 0.6755, 0.6346], ["O", 0.2328, 0.7353, 0.8933], ["Y", 0.845, 0.9562, 0.8052], ["Y", 0.0421, 0.7716, 0.6649], ["O", 0.5323, 0.7385, 0.825], ["Y", 0.5393, 0.4554, 0.6138], ["Y", 0.1147, 0.1424, 0.8025], ["Y", 0.4985, 0.765, 0.6322], ["Y", 0.4249, 0.3547, 0.5244], ["Al", 0.2996, 0.1518, 0.5624], ["O", 0.6295, 0.5615, 0.7502], ["O", 0.1468, 0.6547, 0.8093], ["O", 0.121, 0.0399, 0.8599], ["Al", 0.5608, 0.4251, 0.7332], ["O", 0.0995, 0.6558, 0.454], ["O", 0.2324, 0.0732, 0.7559], ["O", 0.7947, 0.7915, 0.4766], ["O", 0.8234, 0.9276, 0.6321], ["O", 0.0993, 0.1524, 0.4611], ["O", 0.597, 0.1022, 0.8829], ["Y", 0.73, 0.2319, 0.5567], ["O", 0.4153, 0.1606, 0.5263], ["O", 0.6593, 0.101, 0.4532], ["O", 0.5841, 0.8321, 0.5789], ["O", 0.374, 0.692, 0.753], ["O", 0.3876, 0.5744, 0.6508], ["O", 0.5954, 0.7962, 0.9473], ["Y", 0.616, 0.5781, 0.8579], ["Y", 0.4074, 0.3318, 0.8084], ["Y", 0.3361, 0.6696, 0.821], ["O", 0.8617, 0.4116, 0.975], ["O", 0.464, 0.9626, 0.6461], ["O", 0.0586, 0.2874, 0.8568], ["Y", 0.1249, 0.4506, 0.8231], ["O", 0.2282, 0.3203, 0.4946], ["O", 0.0081, 0.8632, 0.7978], ["Y", 0.7397, 0.5883, 0.6774], ["O", 0.6703, 0.0574, 0.5427], ["O", 0.9914, 0.9375, 0.479], ["O", 0.972, 0.7567, 0.8819], ["O", 0.4703, 0.6081, 0.8994], ["Y", 0.2701, 0.9551, 0.6416], ["O", 0.1808, 0.3684, 0.6924], ["O", 0.3136, 0.7697, 0.601], ["O", 0.9016, 0.1259, 0.5395], ["O", 0.4761, 0.1947, 0.7074], ["O", 0.1453, 0.1843, 0.5667], ["O", 0.753, 0.1095, 0.71], ["O", 0.2235, 0.3007, 0.7881], ["Y", 0.7568, 0.4828, 0.5105], ["Y", 0.7669, 0.7728, 0.591], ["Y", 0.4418, 0.1238, 0.9201], ["O", 0.0956, 0.91, 0.6131], ["Y", 0.8007, 0.4707, 0.7769], ["O", 0.3978, 0.4938, 0.5679], ["Y", 0.8088, 0.9793, 0.5044], ["O", 0.8318, 0.6238, 0.5482], ["O", 0.3253, 0.2444, 0.887], ["O", 0.7394, 0.1346, 0.7929], ["Y", 0.9623, 0.7178, 0.5102], ["Y", 0.6615, 0.253, 0.8394], ["O", 0.2563, 0.0784, 0.9534], ["O", 0.7686, 0.9974, 0.9479], ["Y", 0.4736, 0.9535, 0.8307], ["O", 0.6192, 0.4211, 0.6821], ["Al", 0.8965, 0.6342, 0.8595], ["Y", 0.297, 0.5594, 0.709], ["Y", 0.2905, 0.8926, 0.7491], ["Y", 0.4042, 0.7853, 0.9219], ["Y", 0.0926, 0.6458, 0.9222], ["Y", 0.7932, 0.267, 0.6647], ["O", 0.6535, 0.601, 0.4554], ["O", 0.6394, 0.7671, 0.688], ["O", 0.8673, 0.583, 0.7254], ["O", 0.872, 0.4389, 0.6527], ["Y", 0.5008, 0.975, 0.5423], ["O", 0.5327, 0.393, 0.8594], ["Y", 0.0046, 0.4491, 0.7069], ["Y", 0.1485, 0.2698, 0.631], ["O", 0.1201, 0.6352, 0.9925]]}, "structure_after_r2scan": {"lattice_angstrom": [[11.361, 0.0, 0.0], [0.0, 11.361, 0.0], [0.0, 0.0, 32.653]], "sites_fractional": [["Ge", 0.0199, 0.0296, 0.4343], ["Ge", 0.2226, 0.2495, 0.4398], ["Ge", 0.9989, 0.527, 0.433], ["Ge", 0.2133, 0.7406, 0.4446], ["Ge", 0.5292, 0.0055, 0.434], ["Ge", 0.7364, 0.2235, 0.4319], ["Ge", 0.5309, 0.5091, 0.4333], ["Ge", 0.7293, 0.7273, 0.428], ["Ge", 0.1201, 0.3806, 0.3929], ["Ge", 0.3726, 0.1279, 0.3996], ["Ge", 0.1306, 0.8816, 0.3942], ["Ge", 0.367, 0.6262, 0.4007], ["Ge", 0.6265, 0.369, 0.3886], ["Ge", 0.8786, 0.1248, 0.3887], ["Ge", 0.6203, 0.871, 0.3868], ["Ge", 0.8729, 0.6288, 0.3856], ["Ge", 0.0005, 0.2544, 0.3473], ["Ge", 0.2566, 0.0032, 0.35], ["Ge", 0.0041, 0.7577, 0.3477], ["Ge", 0.2515, 0.5026, 0.3503], ["Ge", 0.4938, 0.2452, 0.3489], ["Ge", 0.7518, 0.9976, 0.3467], ["Ge", 0.4898, 0.7433, 0.3487], ["Ge", 0.7509, 0.4964, 0.3459], ["Ge", 0.125, 0.125, 0.3044], ["Ge", 0.375, 0.375, 0.3044], ["Ge", 0.125, 0.625, 0.3044], ["Ge", 0.375, 0.875, 0.3044], ["Ge", 0.625, 0.125, 0.3044], ["Ge", 0.875, 0.375, 0.3044], ["Ge", 0.625, 0.625, 0.3044], ["Ge", 0.875, 0.875, 0.3044], ["Ge", 0.0, 0.0, 0.2609], ["Ge", 0.25, 0.25, 0.2609], ["Ge", 0.0, 0.5, 0.2609], ["Ge", 0.25, 0.75, 0.2609], ["Ge", 0.5, 0.0, 0.2609], ["Ge", 0.75, 0.25, 0.2609], ["Ge", 0.5, 0.5, 0.2609], ["Ge", 0.75, 0.75, 0.2609], ["Ge", 0.125, 0.375, 0.2175], ["Ge", 0.375, 0.125, 0.2175], ["Ge", 0.125, 0.875, 0.2175], ["Ge", 0.375, 0.625, 0.2175], ["Ge", 0.625, 0.375, 0.2175], ["Ge", 0.875, 0.125, 0.2175], ["Ge", 0.625, 0.875, 0.2175], ["Ge", 0.875, 0.625, 0.2175], ["Ge", 0.0, 0.25, 0.174], ["Ge", 0.25, 0.0, 0.174], ["Ge", 0.0, 0.75, 0.174], ["Ge", 0.25, 0.5, 0.174], ["Ge", 0.5, 0.25, 0.174], ["Ge", 0.75, 0.0, 0.174], ["Ge", 0.5, 0.75, 0.174], ["Ge", 0.75, 0.5, 0.174], ["Ge", 0.125, 0.125, 0.1305], ["Ge", 0.375, 0.375, 0.1305], ["Ge", 0.125, 0.625, 0.1305], ["Ge", 0.375, 0.875, 0.1305], ["Ge", 0.625, 0.125, 0.1305], ["Ge", 0.875, 0.375, 0.1305], ["Ge", 0.625, 0.625, 0.1305], ["Ge", 0.875, 0.875, 0.1305], ["Ge", 0.993, 0.0083, 0.0849], ["Ge", 0.2484, 0.2459, 0.0852], ["Ge", 0.0081, 0.4922, 0.0899], ["Ge", 0.2542, 0.7507, 0.0836], ["Ge", 0.5006, 0.9967, 0.0867], ["Ge", 0.748, 0.2504, 0.087], ["Ge", 0.4957, 0.502, 0.0853], ["Ge", 0.7507, 0.7522, 0.0892], ["Ge", 0.119, 0.3708, 0.0408], ["Ge", 0.3708, 0.1145, 0.0428], ["Ge", 0.1199, 0.8825, 0.0435], ["Ge", 0.3873, 0.6276, 0.0349], ["Ge", 0.6208, 0.3721, 0.0442], ["Ge", 0.8646, 0.1355, 0.0378], ["Ge", 0.6297, 0.8713, 0.0431], ["Ge", 0.8786, 0.6185, 0.0529], ["Ge", 0.9595, 0.2918, 0.994], ["Ge", 0.2631, 0.9727, 0.9975], ["Ge", 0.0044, 0.7318, 0.0096], ["Ge", 0.2252, 0.5157, 0.999], ["Ge", 0.5047, 0.2356, 0.0016], ["Ge", 0.7129, 0.0247, 0.9978], ["Ge", 0.5666, 0.7165, 0.995], ["Ge", 0.7609, 0.498, 0.0091], ["O", 0.5177, 0.9127, 0.4761], ["Y", 0.7457, 0.8759, 0.6986], ["Y", 0.9091, 0.4875, 0.5963], ["Y", 0.5444, 0.0812, 0.7526], ["O", 0.1902, 0.807, 0.6892], ["O", 0.3828, 0.9215, 0.8925], ["O", 0.3415, 0.8485, 0.9814], ["O", 0.3622, 0.2309, 0.5946], ["Y", 0.0991, 0.8227, 0.8478], ["Y", 0.254, 0.2073, 0.7206], ["O", 0.9124, 0.5053, 0.4774], ["O", 0.0714, 0.6516, 0.5579], ["O", 0.9764, 0.4966, 0.877], ["O", 0.919, 0.1594, 0.6356], ["O", 0.2214, 0.4795, 0.9464], ["Y", 0.9642, 0.6647, 0.7636], ["O", 0.2732, 0.838, 0.8152], ["O", 0.7946, 0.2705, 0.4791], ["O", 0.7449, 0.6111, 0.8913], ["O", 0.7564, 0.9054, 0.872], ["O", 0.8557, 0.8412, 0.55], ["O", 0.5921, 0.115, 0.98], ["O", 0.6004, 0.358, 0.5537], ["O", 0.9733, 0.4404, 0.7739], ["Y", 0.9074, 0.9859, 0.6007], ["O", 0.2387, 0.7995, 0.4928], ["Y", 0.364, 0.4048, 0.9046], ["O", 0.6942, 0.8506, 0.7649], ["O", 0.9993, 0.2472, 0.9446], ["Al", 0.7169, 0.033, 0.8993], ["O", 0.6004, 0.5883, 0.6181], ["O", 0.0863, 0.43, 0.6099], ["Y", 0.2276, 0.5521, 0.5926], ["O", 0.4542, 0.9064, 0.7601], ["Y", 0.4466, 0.1187, 0.643], ["O", 0.4503, 0.1167, 0.8115], ["Y", 0.779, 0.7763, 0.923], ["O", 0.7822, 0.1653, 0.8858], ["O", 0.8222, 0.2856, 0.7338], ["O", 0.6868, 0.6143, 0.9821], ["O", 0.3693, 0.3925, 0.7398], ["O", 0.6216, 0.1938, 0.6247], ["O", 0.8223, 0.6134, 0.8098], ["O", 0.5339, 0.425, 0.4784], ["O", 0.2841, 0.9817, 0.5735], ["O", 0.2317, 0.1176, 0.6573], ["Y", 0.1274, 0.1477, 0.9034], ["Y", 0.1692, 0.8212, 0.5559], ["O", 0.8596, 0.3424, 0.5525], ["O", 0.9239, 0.073, 0.774], ["O", 0.9419, 0.7464, 0.9609], ["Y", 0.8827, 0.3233, 0.8899], ["O", 0.2845, 0.4535, 0.8414], ["O", 0.4431, 0.2821, 0.9551], ["O", 0.0775, 0.5874, 0.7043], ["O", 0.913, 0.7996, 0.7118], ["Al", 0.8033, 0.1437, 0.7541], ["Y", 0.5477, 0.7208, 0.7566], ["Y", 0.9794, 0.2197, 0.5192], ["O", 0.7495, 0.3847, 0.8432], ["O", 0.5704, 0.2954, 0.7725], ["O", 0.8559, 0.6434, 0.6338], ["O", 0.2112, 0.705, 0.8912], ["Y", 0.8168, 0.9253, 0.807], ["Y", 0.0131, 0.7371, 0.664], ["O", 0.5014, 0.7064, 0.8258], ["Y", 0.5004, 0.4263, 0.6138], ["Y", 0.0891, 0.1106, 0.8014], ["Y", 0.464, 0.739, 0.6316], ["Y", 0.4174, 0.3288, 0.5222], ["Al", 0.2779, 0.1347, 0.5612], ["O", 0.5977, 0.5265, 0.7509], ["O", 0.1188, 0.6252, 0.8075], ["O", 0.097, 0.012, 0.8595], ["Al", 0.5262, 0.3939, 0.7327], ["O", 0.0852, 0.6478, 0.4556], ["O", 0.2022, 0.0436, 0.7521], ["O", 0.7979, 0.7848, 0.4713], ["O", 0.7796, 0.8896, 0.6329], ["O", 0.0981, 0.1577, 0.4571], ["O", 0.5734, 0.0719, 0.8844], ["Y", 0.7063, 0.2014, 0.5654], ["O", 0.3804, 0.1339, 0.5206], ["O", 0.6552, 0.0952, 0.4497], ["O", 0.5487, 0.8095, 0.5777], ["O", 0.3467, 0.6661, 0.7518], ["O", 0.3532, 0.5462, 0.6484], ["O", 0.5721, 0.7797, 0.946], ["Y", 0.5897, 0.5516, 0.8593], ["Y", 0.3779, 0.3029, 0.808], ["Y", 0.3063, 0.6414, 0.8205], ["O", 0.8567, 0.409, 0.976], ["O", 0.4261, 0.9283, 0.65], ["O", 0.0327, 0.2573, 0.8558], ["Y", 0.0968, 0.4214, 0.8218], ["O", 0.2574, 0.3337, 0.4819], ["O", 0.9806, 0.8352, 0.7979], ["Y", 0.7049, 0.5582, 0.6773], ["O", 0.6341, 0.0412, 0.542], ["O", 0.9593, 0.9792, 0.4794], ["O", 0.9491, 0.7271, 0.8816], ["O", 0.4502, 0.5788, 0.9026], ["Y", 0.235, 0.9294, 0.6419], ["O", 0.1377, 0.3331, 0.6905], ["O", 0.2817, 0.7442, 0.6003], ["O", 0.8664, 0.0943, 0.5455], ["O", 0.4399, 0.1656, 0.7063], ["O", 0.1271, 0.1806, 0.5623], ["O", 0.7218, 0.0767, 0.7125], ["O", 0.1946, 0.2705, 0.7868], ["Y", 0.7298, 0.4455, 0.5086], ["Y", 0.7287, 0.7387, 0.5905], ["Y", 0.4158, 0.0961, 0.92], ["O", 0.0624, 0.8805, 0.6128], ["Y", 0.7714, 0.444, 0.7775], ["O", 0.3703, 0.467, 0.5649], ["Y", 0.7751, 0.9605, 0.5041], ["O", 0.7986, 0.5904, 0.5474], ["O", 0.2999, 0.2166, 0.887], ["O", 0.7063, 0.1017, 0.7946], ["Y", 0.9296, 0.6849, 0.5123], ["Y", 0.6323, 0.2227, 0.841], ["O", 0.2338, 0.0596, 0.9538], ["O", 0.7571, 0.9734, 0.949], ["Y", 0.445, 0.9241, 0.8308], ["O", 0.5853, 0.3911, 0.6815], ["Al", 0.8719, 0.6061, 0.8598], ["Y", 0.2667, 0.5383, 0.708], ["Y", 0.2686, 0.8643, 0.7474], ["Y", 0.38, 0.758, 0.9229], ["Y", 0.0714, 0.6178, 0.9215], ["Y", 0.7575, 0.2361, 0.6688], ["O", 0.6492, 0.6049, 0.4505], ["O", 0.6073, 0.7345, 0.6893], ["O", 0.8338, 0.5558, 0.7251], ["O", 0.838, 0.4059, 0.6531], ["Y", 0.4695, 0.9521, 0.5384], ["O", 0.5052, 0.367, 0.8581], ["Y", 0.9709, 0.4217, 0.7071], ["Y", 0.1004, 0.2432, 0.6294], ["O", 0.118, 0.6324, 0.9908]]}, "definitions": "The barrier for holes is the channel's valence edge less the insulator's, and that for electrons is the insulator's conduction edge less the channel's. By our own rule, the glass's valence edge passes over one filled level for every 20 anions, which in oxides usually puts it 0.2 to 0.7 eV under the highest, and with nitrogen can put it further. Its conduction edge passes over up to as many empty levels that are spread over fewer than ten atoms.", "run_times": ["r²SCAN and HSE06 on the channel's crystal in our DFT code (8 atoms): 44 s on 16 vCPUs (Intel Xeon).", "melt, quench and vibrations of the glass with PET-MAD, 6 runs (100 atoms): 1,407 to 1,757 s each on 4 vCPUs (AMD EPYC).", "r²SCAN relaxation of the glass in our DFT code, 6 runs (100 atoms): 154 to 314 s each on 16 vCPUs (AMD EPYC).", "levels of the glass in our DFT code, once with HSE06 and twice with dielectric-dependent PBE0, 6 runs (100 atoms): 286 to 358 s each on 16 vCPUs (AMD EPYC, Intel Xeon).", "melt and quench of the insulator on the channel with PET-MAD, 10 runs (229 atoms): 893 to 1,689 s each on 16 vCPUs (AMD EPYC).", "r²SCAN relaxation of the stack in our DFT code, 10 runs (229 atoms): 256 to 777 s each on 16 vCPUs (AMD EPYC, Intel Xeon)."]}